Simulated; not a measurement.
{"formula": "Ni2RuRh2", "space_group": "P-3m1", "property": "relaxed structure and formation energy", "method": {"name": "r²SCAN", "program": "dft", "known_error": "On magnetic metals in our tests, it missed measured formation enthalpies by 0.08 eV per atom and volumes by 2% on average. Its competing phases and elements may have used any of our builds. Put on one zero, their energies agreed within 0.13 meV per atom in nine of ten, but about one magnetic run in fifty ended in another state."}, "notes": ["A learned potential took the relaxation's first steps, and DFT finished it. No distortion of lower symmetry was looked for, except any that an order of spins or orbitals brings, so the crystal may be unstable against one.", "The hull is built from a list of measured and predicted phases of these elements, in the same method. Most of those were relaxed by a learned potential and then loosely by DFT, which in a few left the potential's cell as it was.", "In our tests the cohesive energies of 22 transition metals missed by 0.4 eV per atom on average, and a compound carries its elements' errors in proportion.", "The states at the Fermi level are averaged over about 0.1 eV.", "The formation energy is relative to ferromagnetic fcc Ni, hcp Ru and fcc Rh.", "Our list of phases has no other structure of this formula, so none was compared.", "r²SCAN can give a metal moments that are too large, or that the real one lacks, and can choose the wrong order."], "values": {"formation_energy_eV_per_atom": 0.093, "energy_above_hull_meV_per_atom": 98, "cohesive_energy_eV_per_atom": 5.2, "band_gap_eV": 0.0, "states_at_fermi_level_per_eV_per_atom": 1.35, "unenhanced_sommerfeld_coefficient_mJ_per_K2_per_mol_of_atoms": 3.19, "density_g_per_cm3": 11.14, "volume_Å3_per_atom": 12.65, "magnetic_order": "antiferromagnetic", "kind_of_order_is_decided_in_this_method": true, "net_moment_μB_per_formula_unit": 0.0, "dimensions_of_bonding": 3, "is_polar": false, "nearest_neighbours_Å": {"Ni–Ni": 2.46, "Ni–Rh": 2.6, "Ru–Ru": 2.64}, "neighbours": {"Ni": "9 Ni (3 at 2.46 and 6 at 2.64 Å) and 3 Rh at 2.60 Å [anticuboctahedron]", "Ru": "6 Ru at 2.64 Å and 6 Rh at 2.66 Å [cuboctahedron]", "Rh": "3 Ni at 2.60 Å, 6 Rh at 2.64 Å and 3 Ru at 2.66 Å [cuboctahedron]"}, "lowest_mixture_of_other_formulas": [{"formula": "Ni4Rh", "space_group": "I4/m", "share_of_atoms": 0.5, "formation_energy_eV_per_atom": -0.002, "structure_is_from": "Alexandria"}, {"formula": "RuRh", "space_group": "P-3m1", "share_of_atoms": 0.371, "formation_energy_eV_per_atom": -0.008, "structure_is_from": "Alexandria"}, {"formula": "RuRh8", "space_group": "I4/mmm", "share_of_atoms": 0.129, "formation_energy_eV_per_atom": -0.002, "structure_is_from": "Alexandria"}], "energy_above_that_mixture_meV_per_atom": 98}, "structure": {"cell": {"a": 2.638, "c": 10.491}, "sites": [["Ni", "2d", "1/3", "2/3", 0.4082], ["Ru", "1a", 0, 0, 0], ["Rh", "2d", "1/3", "2/3", 0.7927]], "relaxed_in": "r²SCAN", "before_relaxation": {"source": "a calculated one from the Alexandria database", "space_group": "P-3m1", "cell": {"a": 2.667, "c": 10.613}, "sites": [["Ni", "2d", "1/3", "2/3", 0.4079], ["Ru", "1a", 0, 0, 0], ["Rh", "2d", "1/3", "2/3", 0.7925]]}}, "run_times": {"relaxation_and_ground_state": ["The learned potential PET-OMat, first guess at the structure, which DFT may not use (5 atoms): 9 s on 4 vCPUs (AMD EPYC).", "r²SCAN single point, 10 runs: from 9 s (5 atoms, 900 k-points, light settings) to 38 s (5 atoms, 1,805 k-points, spin-polarised) on 4 vCPUs (Intel Xeon), summing to 3.3 min.", "r²SCAN single point, 8 runs (spin-polarised): from 22 s (10 atoms, 900 k-points) to 1.7 min (20 atoms, 256 k-points, light settings) on 16 vCPUs (Intel Xeon), summing to 6.5 min.", "r²SCAN relaxation, 4 runs (spin-polarised): from 16 s (5 atoms, 784 k-points, 5 steps) to 29 s (10 atoms, 900 k-points, 4 steps) on 16 vCPUs (Intel Xeon), summing to 80 s.", "r²SCAN single point with band energies (10 atoms, 900 k-points, bands at 222 k-points, spin-polarised): 21 s on 16 vCPUs (AMD EPYC).", "Together these used 2.4 vCPU-hours."]}}